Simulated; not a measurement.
{"material": "amorphous SiO₂/largely crystalline HfO₂ with an oxide layer of 75% Eu and 25% Rb", "family": "dipole layers between amorphous silica and largely crystalline hafnia", "design": {"dopant": "Rb", "codopant": "Eu", "share": 75}, "added_cations_1e14_per_cm2": {"Eu": 5.44, "Rb": 1.81}, "method": "Learned potentials made this structure. NEP89 quenched the two films, and PET-MAD relaxed them, and then, with every mass set to 25 u, melted the middle of the stack at 5000 K, held it at 3200 K for 4.5 ps, cooled it to 1400 K in 9 ps and then to 100 K, and relaxed it. r²SCAN in VASP at 420 eV (PAW, Γ point, dipole correction) then relaxed it for up to 12 steps, towards 0.12 eV/Å. Atoms tagged 0 stayed where the potentials put them, and those tagged 2 moved as one body. A threshold shift is the vacuum step of a blank, which is the same stack with a layer of HfO₂, less this stack's. The learned potential is poor for open 4f shells, so it melted Y in place of Eu, and only the DFT relaxation tells the two apart. There Eu is trivalent, with its 4f electrons held in the core, so their levels are left out of the gap. Our DFT code has no PAW file of Eu, Gd or Yb with 4f in the core, so VASP calculated these cells. The undoped ones are our DFT code's.", "check_against_measurements": "This method missed its check: for six elements, differences between mean shifts were 0.32 V off, where 0.25 was allowed and predicting no change gives 0.44. That supports a large change's direction, and not its size. The other quantities are unchecked. No measured shift was compared for Eu. No measured shift was compared for Rb.", "limits": "There is no silicon channel, gate metal or fixed charge, and the layer was put at the interface by hand. The potentials have no explicit long-range electrostatics. PET-MAD's energies favour large dipoles more than r²SCAN's do, so it probably exaggerates differences between layers. The slab's free faces can set its gap. The melt's height is fixed by an assumed volume for each oxide, which the added thickness mostly repeats.", "note": "This is one small glass. Its step scatters from glass to glass by 0.6 to 1.2 V, depending on the layer, so only the mean of many is a prediction. A state's shares are of its weight inside VASP's PAW spheres, and another division would give other shares.", "zero_of_the_shifts": "The blank only adds HfO₂ to HfO₂, which should shift nothing, yet its vacuum step lies 0.26 ± 0.05 V from that of the stack with no layer, for an unknown cause. So the zero of these shifts is unsure by about that much, and those from the blank were mostly more negative than the measured ones.", "threshold_shift_of_all_cells_V": {"mean": -0.809, "standard_error": 0.083, "cells": 127, "mean_from_the_stack_with_no_layer": -0.547}, "r2SCAN": {"vacuum_step_hafnia_less_silica_eV": -2.576, "slab_gap_eV": 3.264, "highest_filled_state_shares": {"O": 0.94, "Si": 0.01, "Hf": 0.0, "Eu": 0.05, "Rb": 0.0}, "lowest_empty_state_shares": {"O": 0.15, "Si": 0.0, "Hf": 0.84, "Eu": 0.01, "Rb": 0.0}, "threshold_shift_V": 0.751, "largest_force_left_eV_per_angstrom": 0.352, "dopants": {"Eu": {"effective_coordination_number": 4.91, "oxygen_bond_angstrom": 2.292, "share_of_its_oxygens_on_Si": 0.44, "share_of_its_oxygens_on_Hf": 0.56}, "Rb": {"effective_coordination_number": 7.02, "oxygen_bond_angstrom": 3.038, "share_of_its_oxygens_on_Si": 0.81, "share_of_its_oxygens_on_Hf": 0.19}}, "Si_O_Si_bridges": 42, "oxygens_on_one_Si": 12, "O_O_bonds": 0}, "structure_from_the_learned_potentials": {"cell_angstrom": [10.5, 10.5, 29.0], "elements": "O Si O O O O O O Si Si O O O Si O O O Si O O Si O O O Si Si O Si Si Si Si O O O O O O Si Si O Si O Si O O O O O Si Si O O O Si O O O Si O O Si O Si O O Si Si O O O O O Hf O O O Hf O O O O O O O O O Hf O Hf O O O O O O O Hf O O O O O Hf O Hf O O O Hf O Hf Hf Hf O O O Hf O Hf Hf O O O Hf Hf O Hf O Hf O O Hf O O O Hf O Hf Hf Hf O Hf O O O Eu Eu O O Eu O Rb O Eu Eu O O Rb O O O Eu", "tags": "110000110001111101010001101100011000100010010101110001001001010101101000212111222211222212122122111221111212222212121111211221222122111112122111111111111111111111", "positions_angstrom": [[9.197, 3.202, 11.921], [0.769, 1.134, 9.186], [7.84, 9.416, 5.604], [8.157, 5.403, 7.393], [1.144, 0.239, 5.85], [3.814, 4.537, 5.591], [7.062, 8.842, 10.096], [6.766, 0.911, 9.645], [5.002, 1.686, 6.126], [2.759, 5.348, 6.554], [5.724, 2.92, 5.38], [0.965, 2.155, 12.565], [4.66, 9.862, 10.183], [4.418, 9.635, 11.824], [7.259, 4.71, 11.473], [6.474, 7.077, 11.963], [7.448, 3.324, 8.901], [8.878, 4.731, 11.359], [1.737, 1.59, 7.973], [3.856, 0.517, 12.496], [8.158, 5.497, 5.765], [0.932, 2.723, 5.652], [3.029, 6.828, 5.972], [9.25, 4.97, 9.79], [0.484, 9.261, 14.295], [9.995, 9.21, 8.656], [9.967, 8.78, 10.222], [10.251, 2.018, 11.528], [6.322, 9.556, 6.17], [4.019, 7.942, 6.588], [8.679, 4.283, 8.443], [5.274, 5.727, 9.971], [9.74, 5.643, 12.333], [1.177, 5.092, 6.452], [6.14, 9.698, 7.788], [0.122, 8.522, 5.608], [9.368, 0.646, 11.496], [4.744, 5.787, 8.45], [5.435, 4.437, 5.835], [9.903, 0.354, 8.706], [5.949, 5.638, 11.45], [5.652, 0.36, 5.509], [0.051, 3.935, 6.23], [5.028, 5.097, 12.653], [9.838, 3.474, 7.625], [4.973, 2.737, 10.128], [8.956, 8.503, 7.644], [1.738, 0.462, 10.258], [9.735, 9.56, 11.63], [6.131, 2.326, 9.094], [4.578, 7.365, 8.024], [5.369, 8.294, 5.756], [9.338, 4.465, 5.276], [7.018, 8.556, 11.695], [8.583, 6.984, 5.365], [2.973, 9.179, 6.497], [0.235, 2.449, 10.019], [1.333, 9.26, 6.454], [5.412, 1.902, 7.671], [2.826, 5.351, 14.099], [9.041, 8.372, 6.022], [5.988, 9.596, 12.388], [1.845, 1.586, 6.353], [8.475, 8.795, 12.337], [5.596, 4.886, 7.397], [3.7, 4.313, 13.184], [6.11, 9.954, 9.382], [3.397, 1.702, 5.943], [0.422, 9.558, 12.71], [3.217, 5.222, 8.136], [0.969, 8.95, 8.011], [6.674, 5.241, 5.136], [6.518, 7.773, 23.438], [1.319, 6.634, 19.623], [10.474, 6.034, 23.811], [9.09, 6.144, 20.144], [5.812, 7.402, 19.837], [9.212, 2.533, 20.26], [2.416, 9.53, 23.858], [5.221, 9.522, 23.807], [2.735, 4.275, 22.034], [0.015, 4.286, 21.848], [3.875, 9.613, 20.296], [9.365, 9.555, 20.307], [2.417, 6.025, 23.852], [7.991, 0.776, 22.047], [6.517, 0.774, 23.434], [7.663, 9.527, 23.864], [8.27, 4.224, 19.35], [0.022, 0.777, 21.851], [6.594, 2.784, 19.618], [10.467, 2.538, 23.802], [2.74, 0.775, 22.043], [5.312, 0.998, 16.027], [5.272, 7.767, 21.849], [7.993, 7.78, 22.053], [1.258, 9.54, 17.163], [4.153, 6.133, 20.208], [7.831, 3.696, 17.47], [5.264, 4.272, 21.841], [2.411, 2.53, 23.853], [3.844, 2.517, 20.2], [10.184, 0.788, 19.552], [1.293, 9.819, 19.236], [10.184, 7.784, 19.667], [0.023, 7.791, 21.858], [5.104, 3.536, 17.555], [7.987, 4.281, 22.041], [3.855, 6.024, 22.325], [7.658, 2.527, 23.853], [9.105, 6.03, 22.337], [1.267, 4.279, 23.431], [5.021, 9.618, 16.956], [5.27, 0.769, 21.846], [10.136, 4.188, 18.443], [5.22, 6.018, 23.803], [6.443, 2.124, 17.378], [10.402, 0.758, 17.443], [6.609, 0.561, 20.06], [8.6, 10.148, 16.788], [5.216, 2.525, 23.8], [1.59, 10.212, 15.091], [6.567, 5.552, 19.422], [1.273, 7.78, 23.441], [1.268, 0.779, 23.436], [6.74, 9.132, 19.96], [3.856, 9.526, 22.33], [7.663, 6.023, 23.862], [9.1, 2.53, 22.328], [6.928, 9.133, 16.782], [10.473, 9.538, 23.822], [3.851, 2.526, 22.323], [1.378, 1.912, 19.572], [4.224, 9.154, 15.241], [8.053, 0.727, 18.622], [4.896, 4.105, 19.409], [9.913, 8.553, 17.792], [6.513, 4.274, 23.429], [3.064, 0.648, 19.404], [9.109, 9.53, 22.342], [2.741, 7.778, 22.046], [2.934, 6.698, 18.523], [9.637, 9.501, 15.176], [2.949, 4.736, 18.487], [0.968, 7.735, 14.429], [0.777, 4.363, 13.257], [3.567, 0.885, 14.696], [2.716, 4.03, 11.924], [2.195, 7.778, 17.018], [1.249, 4.096, 19.81], [10.328, 4.022, 15.067], [6.871, 1.877, 13.069], [3.022, 0.093, 17.438], [3.075, 7.543, 14.244], [3.052, 2.026, 11.066], [8.024, 1.438, 16.054], [4.727, 7.819, 18.204], [8.908, 6.612, 15.087], [3.612, 8.363, 12.335], [5.283, 0.669, 18.584], [4.011, 2.906, 13.919], [9.714, 2.893, 16.646]]}, "structure_after_r2SCAN": {"cell_angstrom": [10.5, 10.5, 29.0], "elements": "O Si O O O O O O Si Si O O O Si O O O Si O O Si O O O Si Si O Si Si Si Si O O O O O O Si Si O Si O Si O O O O O Si Si O O O Si O O O Si O O Si O Si O O Si Si O O O O O Hf O O O Hf O O O O O O O O O Hf O Hf O O O O O O O Hf O O O O O Hf O Hf O O O Hf O Hf Hf Hf O O O Hf O Hf Hf O O O Hf Hf O Hf O Hf O O Hf O O O Hf O Hf Hf Hf O Hf O O O Eu Eu O O Eu O Rb O Eu Eu O O Rb O O O Eu", "tags": "110000110001111101010001101100011000100010010101110001001001010101101000212111222211222212122122111221111212222212121111211221222122111112122111111111111111111111", "positions_angstrom": [[9.29, 3.257, 11.925], [0.778, 1.14, 9.195], [7.84, 9.416, 5.604], [8.157, 5.403, 7.393], [1.144, 0.239, 5.85], [3.814, 4.537, 5.591], [7.182, 8.838, 10.05], [6.785, 0.901, 9.65], [5.002, 1.686, 6.126], [2.759, 5.348, 6.554], [5.724, 2.92, 5.38], [1.098, 2.267, 12.625], [4.72, 9.743, 10.092], [4.474, 9.444, 11.696], [7.216, 4.57, 11.436], [6.706, 7.002, 11.897], [7.448, 3.324, 8.901], [8.838, 4.732, 11.339], [1.737, 1.59, 7.973], [3.86, 0.269, 12.402], [8.158, 5.497, 5.765], [0.932, 2.723, 5.652], [3.029, 6.828, 5.972], [9.24, 4.974, 9.784], [0.868, 8.69, 13.974], [9.995, 9.21, 8.656], [9.971, 8.77, 10.203], [10.39, 2.095, 11.596], [6.322, 9.556, 6.17], [4.019, 7.942, 6.588], [8.679, 4.283, 8.443], [5.282, 5.738, 9.974], [9.557, 5.805, 12.257], [1.177, 5.092, 6.452], [6.14, 9.698, 7.788], [0.122, 8.522, 5.608], [9.571, 0.668, 11.619], [4.744, 5.787, 8.45], [5.435, 4.437, 5.835], [9.903, 0.354, 8.706], [5.996, 5.621, 11.424], [5.652, 0.36, 5.509], [0.051, 3.935, 6.23], [5.08, 5.227, 12.711], [9.838, 3.474, 7.625], [5.022, 2.732, 10.15], [8.956, 8.503, 7.644], [1.73, 0.438, 10.268], [9.862, 9.561, 11.61], [6.142, 2.319, 9.081], [4.578, 7.365, 8.024], [5.369, 8.294, 5.756], [9.338, 4.465, 5.276], [7.158, 8.517, 11.639], [8.583, 6.984, 5.365], [2.973, 9.179, 6.497], [0.301, 2.469, 10.047], [1.333, 9.26, 6.454], [5.412, 1.902, 7.671], [3.101, 5.025, 14.332], [9.041, 8.372, 6.022], [6.037, 9.483, 12.301], [1.845, 1.586, 6.353], [8.565, 8.87, 12.342], [5.596, 4.886, 7.397], [3.851, 4.196, 13.153], [6.18, 9.924, 9.36], [3.397, 1.702, 5.943], [0.664, 9.31, 12.518], [3.217, 5.222, 8.136], [0.969, 8.95, 8.011], [6.674, 5.241, 5.136], [7.133, 7.419, 23.086], [1.943, 6.311, 19.245], [11.089, 5.68, 23.459], [9.714, 5.785, 19.822], [6.401, 7.063, 19.492], [9.815, 2.167, 19.924], [3.031, 9.176, 23.506], [5.836, 9.168, 23.455], [3.349, 3.921, 21.682], [0.63, 3.932, 21.496], [4.464, 9.249, 19.948], [9.968, 9.203, 19.976], [3.032, 5.671, 23.5], [8.605, 0.422, 21.695], [7.131, 0.419, 23.082], [8.277, 9.173, 23.512], [8.876, 3.873, 19.038], [0.636, 0.423, 21.499], [7.18, 2.43, 19.307], [11.081, 2.184, 23.45], [3.355, 0.421, 21.691], [5.867, 0.7, 15.754], [5.886, 7.413, 21.497], [8.608, 7.426, 21.701], [1.8, 9.132, 16.884], [4.754, 5.793, 19.863], [8.381, 3.354, 17.192], [5.879, 3.918, 21.49], [3.025, 2.175, 23.501], [4.416, 2.188, 19.857], [10.769, 0.425, 19.193], [1.887, 9.446, 18.936], [10.804, 7.43, 19.356], [0.638, 7.437, 21.506], [5.714, 3.209, 17.241], [8.602, 3.927, 21.689], [4.47, 5.67, 21.973], [8.272, 2.173, 23.501], [9.72, 5.676, 21.985], [1.882, 3.925, 23.079], [5.626, 9.314, 16.675], [5.885, 0.415, 21.494], [10.703, 3.834, 18.118], [5.834, 5.664, 23.451], [7.029, 1.787, 17.08], [10.995, 0.34, 17.084], [7.216, 0.213, 19.735], [9.164, 9.825, 16.476], [5.83, 2.171, 23.448], [2.121, 9.448, 14.783], [7.168, 5.211, 19.097], [1.887, 7.426, 23.089], [1.882, 0.425, 23.084], [7.32, 8.786, 19.638], [4.471, 9.172, 21.978], [8.277, 5.669, 23.51], [9.715, 2.176, 21.976], [7.504, 8.792, 16.496], [11.087, 9.184, 23.47], [4.466, 2.172, 21.971], [1.968, 1.517, 19.174], [4.836, 8.877, 14.991], [8.663, 0.366, 18.326], [5.507, 3.771, 19.082], [10.515, 8.187, 17.517], [7.127, 3.92, 23.078], [3.641, 0.29, 19.074], [9.724, 9.176, 21.99], [3.356, 7.424, 21.694], [3.552, 6.351, 18.162], [10.109, 8.986, 14.945], [3.599, 4.407, 18.128], [1.272, 7.131, 13.889], [0.921, 4.893, 13.149], [3.967, 0.608, 14.581], [2.824, 4.177, 11.897], [2.789, 7.396, 16.644], [1.883, 3.729, 19.462], [10.352, 4.25, 14.846], [6.953, 1.774, 12.556], [3.557, -0.236, 17.093], [3.524, 7.25, 14.161], [3.088, 2.016, 11.157], [8.579, 1.082, 15.77], [5.316, 7.487, 17.866], [8.477, 6.461, 14.771], [3.77, 8.098, 12.157], [5.867, 0.333, 18.283], [4.26, 2.672, 13.53], [10.244, 2.693, 16.198]]}, "run_times": ["melt and quench of 2 cells with the learned potential PET-MAD, 64 runs (162 atoms): 2,958 to 5,435 s each on 4 vCPUs (AMD EPYC, Intel Xeon).", "r²SCAN relaxation in VASP, 127 runs (162 atoms): 1,085 to 6,194 s each on 16 vCPUs (AMD EPYC, Intel Xeon).", "HSE06 single point in VASP, 4 runs (162 atoms): 1,265 to 1,934 s each on 16 vCPUs (AMD EPYC, Intel Xeon)."]}